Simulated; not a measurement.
{"formula": "La3AsO3", "space_group": "R-3", "property": "orbital make-up of the electronic states", "method": {"name": "r²SCAN, with Löwdin's projections of the states", "program": "our DFT code", "known_error": "In our tests on 61 crystals, our DFT code and VASP agreed within 0.05 eV on a centre and 1 point on a share nine times in ten, but another choice of orbitals often changes a share by 10 to 60% of itself, and typically moves a centre by 0.1 eV, or by 0.3 for an early metal's d and 0.7 for a metal's p."}, "notes": ["Our DFT code projects the states on free atoms' orbitals, made orthogonal by Löwdin's method, and our own script averages over energy, so counts and shares are approximate.", "A shell's centre is the mean energy of the middle 80% of its filled states, over all its element's atoms, and its marks are the means around their 10% and 90% points. Its count includes its share of the bonds, so a formally empty shell has one too.", "What a shell has below the lowest energy that is counted, as in the 2s bands of N, O and F, is left out, so its count can be short.", "Energies are from the valence-band top, and states are counted down to −12 eV, or −17 for As 4s. A shell may have gaps between its marks, so its centre is a mean and needn't be a level. Weight in a distant band can pull a mark far out, and the centre too.", "The shares of the highest filled and the lowest empty state are means over any states that are degenerate with them. Those within 0.3 eV can differ, since a flatter band nearby can outweigh that state.", "The rest of the states lies in shells that aren't named, such as most elements' outer s, or in no orbital, as between the atoms. At the lowest empty state it is so large that the named shells are a poor description. Most metals' empty p shells aren't projected on, so their neighbours' counts and shares take in part of that weight.", "The d shell of La is wide enough to take in part of the neighbours' states, so its weight in the filled states can be too high.", "The f shell of La is empty in the free atom, so its count is mixed in from other states, and its weight in the filled states depends much on the projection.", "r²SCAN puts the empty f levels of La too low, so their share of the lowest empty states can be too high."], "caution": "The crystal's structure or ground state is in some doubt; see the notes after the results.", "values": {"filled_shells": {"La 5d": {"electrons_per_atom": 1.4, "centre_eV": -3.21, "lower_mark_eV": -5.5, "upper_mark_eV": -0.6}, "La 4f": {"electrons_per_atom": 0.2, "centre_eV": -2.49, "lower_mark_eV": -4.1, "upper_mark_eV": -0.4}, "As 4s": {"electrons_per_atom": 1.6, "centre_eV": -8.96, "lower_mark_eV": -9.4, "upper_mark_eV": -8.6}, "As 4p": {"electrons_per_atom": 3.9, "centre_eV": -0.81, "lower_mark_eV": -1.6, "upper_mark_eV": -0.2}, "O 2p": {"electrons_per_atom": 4.7, "centre_eV": -3.63, "lower_mark_eV": -4.2, "upper_mark_eV": -2.8}}, "shares_within_0.3_eV_of_the_valence_band_top_percent": {"As 4p": 65, "La 5d": 22, "La 4f": 6, "O 2p": 5, "the rest": 3}, "shares_within_0.3_eV_of_the_conduction_band_bottom_percent": {"La 5d": 57, "La 4f": 4, "O 2p": 3, "As 4p": 2, "the rest": 33}, "shares_of_the_highest_filled_state_percent": {"As 4p": 67, "La 5d": 23, "La 4f": 6, "O 2p": 2, "the rest": 2}, "shares_of_the_lowest_empty_state_percent": {"La 5d": 53, "La 4f": 4, "As 4s": 1, "O 2p": 1, "the rest": 42}}, "structure": {"cell": {"a": 7.06, "c": 21.808}, "sites": [["La", "18f", 0.0031, 0.3577, 0.4031], ["As", "6c", 0, 0, 0.1665], ["O", "18f", 0.0089, 0.3212, 0.6251]], "relaxed_in": "r²SCAN", "starting_structure": "a calculated one from the Alexandria database"}, "ground_state": {"method": "r²SCAN", "program": "our DFT code", "energy_above_hull_meV_per_atom": 83, "magnetic_order": "none"}, "notes_on_the_results": {"notes": ["The remaining notes are on the crystal's structure and ground state.", "Another structure of this formula, one built by analogy with a form of La₃SbO₃, in space group C2/m, lies 57 meV per atom below the crystal.", "At its size, the gap in r²SCAN is typically 20 to 40% too narrow, by our tests, and can be under half the real one."]}, "run_times": {"this_property": ["Our DFT code, r²SCAN single point with density of states (14 atoms, 5×5×5 k-mesh, 10×10×10 k-mesh for the density of states): 33 s on 16 vCPUs (AMD EPYC)."]}}